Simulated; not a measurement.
{"series": "Exchange of Cl in AlMeCl2 with a co-reactant, in the gas", "what_changes": "the co-reactant", "about": "These values are gathered from the members' own records, and the series may have further members that aren't given here. A pair of members is compared in the methods that have both. The methods disagree on it if two put it in opposite orders, each by more than any stated margin, and it's otherwise too close to tell if one is within that margin. Signs are counted likewise. A percentage is null where the mean size is within the margin. Agreement between methods doesn't show that they're right.", "quantities": [{"quantity": "the reaction's enthalpy at 298 K, in kJ/mol", "methods_and_checks": ["Single points, in Gaussian bases, on PBE0-D3(BJ) structures, with shared vibrational and spin–orbit terms. CCSD(T) is in a triple-zeta basis, with MP2's correction to quadruple zeta. A member may never have been made. The check that follows covers only the members that are marked as within it. On 30 measured exchange enthalpies (nearly all the mean, per ligand, of replacing all of a centre's halides, methyls or hydrides with HF or water), ωB97M-V is off by a mean of 5 kJ/mol (11%), and passes the marks that were set beforehand."], "members": [{"member": "HF, which leaves F on the centre and gives H–Cl", "note": "It's within the check.", "ωB97M-V": -24.5, "PBE0-D3(BJ)": -18.1, "r²SCAN-D4": -25.4, "ωB97M(2)": -24.7, "CCSD(T)": -26.4}, {"member": "NH3, which leaves NH2 on the centre and gives H–Cl", "ωB97M-V": 60.5, "PBE0-D3(BJ)": 63.5, "r²SCAN-D4": 62.5, "ωB97M(2)": 60.0, "CCSD(T)": 59.6}, {"member": "H2O, which leaves OH on the centre and gives H–Cl", "ωB97M-V": 17.9, "PBE0-D3(BJ)": 23.0, "r²SCAN-D4": 18.0, "ωB97M(2)": 17.3, "CCSD(T)": 16.9}], "agreement": {"margin": 4.0, "all methods": {"on_each_member's_sign": {"agree": 3, "disagree": 0}, "on_each_pair's_order": {"agree": 3, "disagree": 0}}, "PBE0-D3(BJ) against ωB97M-V": {"on_each_member's_sign": {"agree": 3, "disagree": 0}, "on_each_pair's_order": {"agree": 3, "disagree": 0}, "mean_difference": 4.83, "mean_absolute_difference_as_percent_of_the_mean_size": 14.1, "mean_absolute_difference_in_changes_between_members_as_percent_of_their_mean_size": 4.0}, "r²SCAN-D4 against ωB97M-V": {"on_each_member's_sign": {"agree": 3, "disagree": 0}, "on_each_pair's_order": {"agree": 3, "disagree": 0}, "mean_difference": 0.4, "mean_absolute_difference_as_percent_of_the_mean_size": 2.9, "mean_absolute_difference_in_changes_between_members_as_percent_of_their_mean_size": 3.4}, "ωB97M(2) against ωB97M-V": {"on_each_member's_sign": {"agree": 3, "disagree": 0}, "on_each_pair's_order": {"agree": 3, "disagree": 0}, "mean_difference": -0.433, "mean_absolute_difference_as_percent_of_the_mean_size": 1.3, "mean_absolute_difference_in_changes_between_members_as_percent_of_their_mean_size": 0.5}, "CCSD(T) against ωB97M-V": {"on_each_member's_sign": {"agree": 3, "disagree": 0}, "on_each_pair's_order": {"agree": 3, "disagree": 0}, "mean_difference": -1.27, "mean_absolute_difference_as_percent_of_the_mean_size": 3.7, "mean_absolute_difference_in_changes_between_members_as_percent_of_their_mean_size": 1.2}}}, {"quantity": "the saddle point's enthalpy over the separate reactants at 298 K, in kJ/mol", "methods_and_checks": ["Single points, in Gaussian bases, on PBE0-D3(BJ) structures, with shared vibrational and spin–orbit terms. CCSD(T) is in a triple-zeta basis, with MP2's correction to quadruple zeta. A member may never have been made. The check that follows covers only the members that are marked as within it. A check on 9 measured activation energies (of β-hydride elimination from alkyls of B, Al and Ga, and of the decay of SiH4, Si2H6 and GeH4) missed its marks, as only 5 gave a saddle in PBE0. With ωB97M-V added for such saddles, 9 of the same cases give one, and ωB97M-V is off by a mean of 10 kJ/mol (6.3%), and most on Si2H6, whose saddle lies under its products. Its changes between like molecules are 83% off, and too few are clear for a verdict. Any complex of the two reactants isn't calculated here. Where a Lewis acid meets a base such as NH3 or H2O, the barrier from their complex can be higher by 100 kJ/mol or more."], "members": [{"member": "HF, which leaves F on the centre and gives H–Cl", "note": "The saddle lies below the separate reactants, which first bind to each other. In enthalpy the saddle lies below the separate products, so parting those takes more than this barrier.", "ωB97M-V": -38.3, "PBE0-D3(BJ)": -42.4, "r²SCAN-D4": -54.2, "ωB97M(2)": -33.9, "CCSD(T)": -33.4}, {"member": "H2O, which leaves OH on the centre and gives H–Cl", "note": "PBE0-D3(BJ) gave no saddle here that could be followed down to both sides, so for this barrier the structures and vibrations of the saddle and the reactants are ωB97M-V's. The saddle lies below the separate reactants, which first bind to each other. In enthalpy the saddle lies below the separate products, so parting those takes more than this barrier.", "ωB97M-V": -11.2, "PBE0-D3(BJ)": -14.6, "r²SCAN-D4": -22.0, "ωB97M(2)": -8.4, "CCSD(T)": -8.1}], "agreement": {"margin": 4.0, "all methods": {"on_each_member's_sign": {"agree": 2, "disagree": 0}, "on_each_pair's_order": {"agree": 1, "disagree": 0}}, "PBE0-D3(BJ) against ωB97M-V": {"on_each_member's_sign": {"agree": 2, "disagree": 0}, "on_each_pair's_order": {"agree": 1, "disagree": 0}, "mean_difference": -3.75, "mean_absolute_difference_as_percent_of_the_mean_size": 15.2, "mean_absolute_difference_in_changes_between_members_as_percent_of_their_mean_size": 2.6}, "r²SCAN-D4 against ωB97M-V": {"on_each_member's_sign": {"agree": 2, "disagree": 0}, "on_each_pair's_order": {"agree": 1, "disagree": 0}, "mean_difference": -13.4, "mean_absolute_difference_as_percent_of_the_mean_size": 53.9, "mean_absolute_difference_in_changes_between_members_as_percent_of_their_mean_size": 18.8}, "ωB97M(2) against ωB97M-V": {"on_each_member's_sign": {"agree": 2, "disagree": 0}, "on_each_pair's_order": {"agree": 1, "disagree": 0}, "mean_difference": 3.6, "mean_absolute_difference_as_percent_of_the_mean_size": 14.5, "mean_absolute_difference_in_changes_between_members_as_percent_of_their_mean_size": 5.9}, "CCSD(T) against ωB97M-V": {"on_each_member's_sign": {"agree": 2, "disagree": 0}, "on_each_pair's_order": {"agree": 1, "disagree": 0}, "mean_difference": 4.0, "mean_absolute_difference_as_percent_of_the_mean_size": 16.2, "mean_absolute_difference_in_changes_between_members_as_percent_of_their_mean_size": 6.6}}}]}